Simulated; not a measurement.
{"formula": "YSbO4", "space_group": "C2/c", "property": "orbital make-up of the electronic states", "method": {"name": "r²SCAN, with Löwdin's projections of the states", "program": "our DFT code", "known_error": "In our tests on 61 crystals, our DFT code and VASP agreed within 0.05 eV on a centre and 1 point on a share nine times in ten, but another choice of orbitals often changes a share by 10 to 60% of itself, and typically moves a centre by 0.1 eV, or by 0.3 for an early metal's d and 0.7 for a metal's p."}, "notes": ["Our DFT code projects the states on free atoms' orbitals, made orthogonal by Löwdin's method, and our own script averages over energy, so counts and shares are approximate.", "A shell's centre is the mean energy of the middle 80% of its filled states, over all its element's atoms, and its marks are the means around their 10% and 90% points. Its count includes its share of the bonds, so a formally empty shell has one too.", "What a shell has below the lowest energy that is counted, as in the 2s bands of N, O and F, is left out, so its count can be short.", "Energies are from the valence-band top, and states are counted down to −12 eV, or −17 for Sb 5s. A shell may have gaps between its marks, so its centre is a mean and needn't be a level. Weight in a distant band can pull a mark far out, and the centre too.", "The shares of the highest filled and the lowest empty state are means over any states that are degenerate with them. Those within 0.3 eV can differ, since a flatter band nearby can outweigh that state.", "The rest of the states lies in shells that aren't named, such as most elements' outer s, or in no orbital, as between the atoms. At the lowest empty state it is so large that the named shells are a poor description. Most metals' empty p shells aren't projected on, so their neighbours' counts and shares take in part of that weight.", "The d shell of Y is wide enough to take in part of the neighbours' states, so its weight in the filled states can be too high.", "These states are calculated without spin–orbit coupling, which would split Sb 5p.", "The remaining notes are on the crystal's structure and ground state.", "The gap in r²SCAN is typically 20 to 30% too narrow, by our tests."], "caution": "The crystal's structure or ground state is in some doubt; see the notes after the results.", "structure": {"cell": {"a": 6.941, "b": 10.93, "c": 5.039, "beta": 128.88}, "sites": [["Y", "4e", 0, 0.1414, 0.25], ["Sb", "4e", 0, 0.593, 0.25], ["O", "8f", 0.1591, 0.2901, 0.6628], ["O", "8f", 0.2316, 0.4682, 0.2291]], "relaxed_in": "r²SCAN", "starting_structure": "a calculated one from the Open Quantum Materials Database"}, "values": {"filled_shells": {"Y 4d": {"electrons_per_atom": 1.1, "centre_eV": -2.58, "lower_mark_eV": -5.1, "upper_mark_eV": -0.9}, "Sb 5s": {"electrons_per_atom": 0.7, "centre_eV": -7.71, "lower_mark_eV": -8.6, "upper_mark_eV": -6.4}, "Sb 5p": {"electrons_per_atom": 1.1, "centre_eV": -4.41, "lower_mark_eV": -5.4, "upper_mark_eV": -2.7}, "O 2p": {"electrons_per_atom": 5.0, "centre_eV": -2.19, "lower_mark_eV": -5.2, "upper_mark_eV": -0.5}}, "shares_within_0.3_eV_of_the_valence_band_top_percent": {"O 2p": 96, "Y 4d": 2, "the rest": 2}, "shares_within_0.3_eV_of_the_conduction_band_bottom_percent": {"Sb 5s": 31, "O 2p": 28, "Y 4d": 2, "Sb 5p": 1, "the rest": 38}, "shares_of_the_highest_filled_state_percent": {"O 2p": 98, "Sb 5p": 1, "the rest": 1}, "shares_of_the_lowest_empty_state_percent": {"Sb 5s": 30, "O 2p": 25, "Y 4d": 2, "Sb 5p": 1, "the rest": 42}}, "ground_state": {"method": "r²SCAN", "program": "our DFT code", "energy_above_hull_meV_per_atom": 41, "magnetic_order": "none"}, "notes_on_the_results": {"notes": ["The remaining notes are on the crystal's structure and ground state.", "The crystal lies 41 meV per atom above another structure of this formula, one from the Materials Project in space group P-1."]}, "run_times": {"this_property": ["Our DFT code, r²SCAN single point with density of states (12 atoms, 6×6×6 k-mesh, 12×12×12 k-mesh for the density of states): 22 s on 16 vCPUs (AMD EPYC)."]}}